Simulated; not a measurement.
{"formula": "Zr4C2BiP", "space_group": "P-6m2", "property": "relaxed structure and formation energy", "method": {"name": "r²SCAN", "program": "dft", "known_error": "On compounds other than oxides and halides in our tests, it missed measured formation enthalpies by 0.06 eV per atom and volumes by 1.6% on average. Its competing phases and elements may have used any of our builds. Put on one zero, their energies agreed within 0.13 meV per atom in nine of ten, but about one magnetic run in fifty ended in another state."}, "notes": ["A learned potential took the relaxation's first steps, and DFT finished it. No distortion of lower symmetry was looked for, except any that an order of spins or orbitals brings, so the crystal may be unstable against one.", "The values with spin–orbit coupling rest on a further run, with no atom moved. All the others leave it out.", "The hull is built from a list of measured and predicted phases of these elements, in the same method. Most of those were relaxed by a learned potential and then loosely by DFT, which in a few left the potential's cell as it was.", "In our tests the cohesive energies of 22 transition metals missed by 0.4 eV per atom on average, and a compound carries its elements' errors in proportion.", "Without spin–orbit coupling, which lowers free atoms of Tl, Pb, Bi and Po, the cohesive energy is too high.", "The states at the Fermi level are averaged over about 0.1 eV.", "A label such as Zr1 counts that element's sites, in the structure's order.", "Our list of phases has no other structure of this formula, so none was compared."], "values": {"formation_energy_eV_per_atom": -1.004, "energy_above_hull_meV_per_atom": 58, "cohesive_energy_eV_per_atom": 6.46, "band_gap_eV": 0.0, "states_at_fermi_level_per_eV_per_atom": 0.46, "unenhanced_sommerfeld_coefficient_mJ_per_K2_per_mol_of_atoms": 1.09, "density_g_per_cm3": 7.54, "volume_Å3_per_atom": 17.3, "magnetic_order": "none", "formation_energy_with_spin_orbit_eV_per_atom": -0.996, "band_gap_with_spin_orbit_eV": 0.0, "states_at_fermi_level_with_spin_orbit_per_eV_per_atom": 0.46, "dimensions_of_bonding": 3, "is_polar": false, "nearest_neighbours_Å": {"Zr–C": 2.32, "Zr–P": 2.67, "Zr–Bi": 3.15}, "neighbours": {"Zr1": "3 C at 2.38 Å, 3 P at 2.67 Å and 10 Zr (3 at 3.18, 6 at 3.46 and 1 at 3.55 Å) [ZrC₃P₃ octahedron, angles 81 to 93°]", "Zr2": "3 C at 2.32 Å, 3 Bi at 3.15 Å and 9 Zr (3 at 3.18 and 6 at 3.46 Å)", "C": "6 Zr (3 at 2.32 and 3 at 2.38 Å)", "Bi": "6 Zr at 3.15 Å and 6 Bi at 3.46 Å [anticuboctahedron]", "P": "6 Zr at 2.67 Å"}, "lowest_mixture_of_other_formulas": [{"formula": "ZrC", "space_group": "Fm-3m", "share_of_atoms": 0.5, "formation_energy_eV_per_atom": -1.003, "structure_is_from": "the Materials Project"}, {"formula": "Zr2BiP", "space_group": "P6_3/mmc", "share_of_atoms": 0.5, "formation_energy_eV_per_atom": -1.121, "structure_is_by_analogy": true}], "energy_above_that_mixture_meV_per_atom": 58}, "structure": {"cell": {"a": 3.456, "c": 13.381}, "sites": [["Zr", "2g", 0, 0, 0.3674], ["Zr", "2h", "1/3", "2/3", 0.1819], ["C", "2i", "2/3", "1/3", 0.2709], ["Bi", "1a", 0, 0, 0], ["P", "1d", "1/3", "2/3", 0.5]], "relaxed_in": "r²SCAN", "before_relaxation": {"source": "a calculated one from the Open Quantum Materials Database", "space_group": "P-6m2", "cell": {"a": 3.455, "c": 13.478}, "sites": [["Zr", "2g", 0, 0, 0.3674], ["Zr", "2h", "1/3", "2/3", 0.1821], ["C", "2i", "2/3", "1/3", 0.2709], ["Bi", "1a", 0, 0, 0], ["P", "1d", "1/3", "2/3", 0.5]]}}, "notes_on_the_results": {"notes": ["Through its 3 C and 3 P, Zr1 shares a face with 1 Zr, edges with 9 Zr, and corners with 9 Zr (Zr–C/P–Zr 136 to 178°). Through its 3 C, Zr2 shares edges with 3 Zr, and corners with 9 Zr (Zr–C–Zr 96 to 178°). That count leaves out Bi.", "The formation energy is relative to ω-Zr (lower in r²SCAN than its usual form), graphite, rhombohedral Bi and black P (measured enthalpies usually start from red P or else from white P, which lies higher).", "No lower state came from starting with parallel spins."]}, "run_times": {"relaxation_and_ground_state": ["The learned potential PET-MAD, first guess at the structure, which DFT may not use (8 atoms): 13 s on 4 vCPUs (Intel Xeon).", "r²SCAN single point, 5 runs (8 atoms): from 7 s (300 k-points, light settings) to 18 s (784 k-points) on 4 vCPUs (AMD EPYC), summing to 67 s.", "r²SCAN relaxation (8 atoms, 363 k-points, 5 steps): 19 s on 4 vCPUs (AMD EPYC).", "r²SCAN single point with band energies (8 atoms, 363 k-points, bands at 144 k-points): 19 s on 4 vCPUs (AMD EPYC).", "r²SCAN single point with density of states (8 atoms, 243 k-points, 1,944-point k-mesh for the density of states): 18 s on 4 vCPUs (AMD EPYC).", "r²SCAN+SOC single point with density of states (8 atoms, 243 k-points, 1,944-point k-mesh for the density of states): 27 s on 16 vCPUs (AMD EPYC).", "Together these used 16 vCPU-minutes."]}}